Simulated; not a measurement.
{"formula": "ScSbS3", "space_group": "P2_1/m", "property": "Seebeck coefficient against doping and temperature", "of": {"carriers": "electrons"}, "method": {"name": "Boltzmann equation at a constant relaxation time, on r²SCAN's bands with spin–orbit coupling and without rVV10", "program": "The DFT code and BoltzTraP2 26.3.1", "known_error": "In our tests on 18 doped crystals with gaps under 1 eV in r²SCAN, it missed 76 measured coefficients by 24 μV/K in the median, and nine in ten by under 100. Our checks add no k-points between the lines that a note describes, so a value can occasionally be off by several times what they show, above all where many bands cross near an edge, as in a supercell."}, "notes": ["Each mass is that of one parabolic band with as many electrons and the same conductivity or Seebeck coefficient. Those are of the electrons alone, and count the undoped crystal's own among them.", "While one sign of carrier conducts, the coefficient depends on how the relaxation time changes with energy, and not on its length. The second set of values has scattering in proportion to the density of states, which in doped crystals missed measurements by more, nearly always falling short, and sometimes had the wrong sign.", "The highest power factor is sought among the dopings of 10¹⁷ to 10²¹ per cm³ that give the coefficient the carriers' own sign, and leave the Fermi level within 0.5 eV of the gap.", "Doping only moves the Fermi level in the static crystal's bands, which is crude at 10²¹ per cm³. Phonon drag and polarons are left out, and whether the crystal can be so doped or so heated isn't calculated.", "The remaining notes are on the crystal's structure and ground state.", "Without spin–orbit coupling, a narrow gap in r²SCAN+rVV10 of a compound of Sb, Te, Hg or Tl can be too wide as well as too narrow."], "caution": "Some of these results are doubtful; see the notes after them.", "values": {"net_doping_per_cm3": [1e+18, 1e+19, 1e+20, 1e+21], "seebeck_coefficient_microvolt_per_K": {"300 K": [-513, -317, -141, -21], "600 K": [-599, -401, -209, -48], "900 K": [-425, -443, -251, -82]}, "seebeck_coefficient_with_scattering_by_density_of_states_microvolt_per_K": {"300 K": [-456, -262, -101, -3], "600 K": [-554, -358, -173, -11], "900 K": [-243, -399, -212, -29]}, "seebeck_coefficient_by_axis_microvolt_per_K": {"best conducting": {"300 K": [-517, -322, -145, -25], "600 K": [-604, -406, -213, -50], "900 K": [-557, -448, -253, -77]}, "second": {"300 K": [-510, -314, -140, -2], "600 K": [-593, -396, -203, -38], "900 K": [-167, -434, -248, -97]}, "third": {"300 K": [-472, -275, -86, -39], "600 K": [-540, -344, -151, -80], "900 K": [46, -388, -214, -119]}}, "conductivity_over_relaxation_time_1e18_per_ohm_m_s": {"300 K": [0.034, 0.33, 3.2, 23], "600 K": [0.03, 0.3, 2.9, 21], "900 K": [0.036, 0.27, 2.6, 19]}, "conductivity_over_relaxation_time_by_axis_1e18_per_ohm_m_s": {"best conducting": {"300 K": [0.073, 0.73, 7.1, 56], "600 K": [0.069, 0.68, 6.7, 52], "900 K": [0.075, 0.62, 6.0, 45]}, "second": {"300 K": [0.02, 0.2, 1.9, 12], "600 K": [0.018, 0.18, 1.7, 11], "900 K": [0.026, 0.15, 1.5, 10]}, "third": {"300 K": [0.0071, 0.069, 0.5, 1.4], "600 K": [0.0042, 0.041, 0.34, 1.4], "900 K": [0.0065, 0.029, 0.25, 1.4]}}, "undoped_seebeck_coefficient_microvolt_per_K": {"600 K": 127, "900 K": 96}, "undoped_seebeck_coefficient_with_scattering_by_density_of_states_microvolt_per_K": {"600 K": 425, "900 K": 289}, "undoped_seebeck_coefficient_by_axis_microvolt_per_K": {"best conducting": {"600 K": -430, "900 K": -264}, "second": {"600 K": 539, "900 K": 395}, "third": {"600 K": 645, "900 K": 467}}, "undoped_conductivity_over_relaxation_time_1e18_per_ohm_m_s": {"600 K": 0.00085, "900 K": 0.026}, "undoped_conductivity_over_relaxation_time_by_axis_1e18_per_ohm_m_s": {"best conducting": {"600 K": 0.0011, "900 K": 0.037}, "second": {"600 K": 0.001, "900 K": 0.031}, "third": {"600 K": 0.00038, "900 K": 0.01}}, "undoped_carriers_of_each_sign_per_cm3": {"600 K": 1.2e+16, "900 K": 4e+17}, "fermi_level_above_the_conduction_band_bottom_eV": {"300 K": [-0.09, -0.03, 0.06, 0.29], "600 K": [-0.23, -0.11, 0.02, 0.28], "900 K": [-0.39, -0.22, -0.03, 0.25]}, "conductivity_mass_in_electron_masses": {"300 K": [0.84, 0.84, 0.89, 1.2], "600 K": [0.93, 0.94, 0.97, 1.3], "900 K": [1.1, 1.1, 1.1, 1.5]}, "seebeck_mass_in_electron_masses": {"300 K": [1.2, 1.2, 1.2, 0.71], "600 K": [1.1, 1.1, 1.1, 0.81], "900 K": [1.1, 1.1, 1.1, 0.95]}, "highest_power_factor_over_relaxation_time_1e10_W_per_m_K2_s": {"300 K": 6.3, "600 K": 14, "900 K": 19}, "doping_at_that_power_factor_per_cm3": {"300 K": 1e+20, "600 K": 2e+20, "900 K": 3e+20}, "seebeck_coefficient_at_that_power_factor_microvolt_per_K": {"300 K": -139, "600 K": -164, "900 K": -173}, "gap_of_these_bands_eV": 0.89}, "structure": {"cell": {"a": 6.814, "b": 3.745, "c": 9.112, "beta": 90.61}, "sites": [["Sc", "2e", 0.068, 0.25, 0.1784], ["Sb", "2e", 0.4193, 0.25, 0.8013], ["S", "2e", 0.0942, 0.25, 0.6704], ["S", "2e", 0.4033, 0.25, 0.3361], ["S", "2e", 0.7871, 0.25, 0.9872]], "relaxed_in": "r²SCAN+rVV10", "starting_structure": "a calculated one from the Alexandria database"}, "ground_state": {"method": "r²SCAN+rVV10", "program": "dft", "energy_above_hull_meV_per_atom": 48, "magnetic_order": "none"}, "notes_on_the_results": {"notes": ["The undoped crystal's own electrons and holes change the coefficient by 10 μV/K or more up to 10¹⁸ per cm³ at 900 K, and the second set's often at heavier doping and lower temperature too. Those values hang on the gap, and on giving electrons and holes the same relaxation time. r²SCAN usually makes a gap too narrow. HSE06 gives these bands a gap of 1.31 eV.", "The bands have a gap of 0.89 eV, against a gap of 0.91 eV without spin–orbit coupling.", "Within 0.3 eV of their bottom, the conduction bands have minima at Γ (one valley).", "The sums count the calculated bands' states within 1.2 eV of the band edges, with BoltzTraP2's limit on the Fermi function's argument (fd._FD_XMAX) set to 60. For the second set, our script finds the mean squared velocity at each energy in bins of 0.005 meV, on up to eight randomly shifted k-meshes.", "BoltzTraP2 interpolated the bands from 710 k-points that symmetry leaves distinct, and misses further points near the edges by about 1 meV. The crystal's lattice planes lie up to 9.1 Å apart, so each k-point near a band edge was put on a line of 12 across the zone, at right angles to those planes. As a check, the sums were repeated with lines of half as many, and with a Fourier series that is smoother from one line to the next, each time with other random shifts. That changes the given tables of Seebeck coefficients and conductivities by 1% or less, with a coefficient's size taken as at least 86 μV/K and at most 500.", "The undoped values hang on the gap, and the coefficient above all on the assumption that electrons and holes have the same relaxation time. At 600 K they hold only for a perfect crystal, since a real one's defects can outnumber so few carriers. At 300 K so few carriers cross the gap that they aren't given.", "The values without an axis are for grains of all orientations side by side. In so low a symmetry the axes are the conductivity's principal ones, which are found anew at each doping and temperature. It can conduct under 5% as well along the third as it does at best, so the coefficient there is of little use, and a few carriers of the other sign can set it."]}, "run_times": {"this_property": ["r²SCAN single point, 2 runs (10 atoms): 8 s (36 k-points) and 8 s (168 k-points) on 4 vCPUs (Intel Xeon).", "r²SCAN single point with band energies (10 atoms, 108 k-points, bands at 158 k-points): 21 s on 4 vCPUs (Intel Xeon 6975P-C).", "r²SCAN single point with band energies (10 atoms, 108 k-points, bands at 10 k-points): 4 s on 16 vCPUs (AMD EPYC).", "r²SCAN+SOC single point with band energies, 5 runs (10 atoms, 96 k-points): from 21 s (bands at 52 k-points) to 2.7 min (bands at 184 k-points) on 16 vCPUs, summing to 6.0 min.", "BoltzTraP2, band interpolation and Boltzmann transport, 3 runs (10 atoms, 8 bands): from 15 s (545 irreducible k-points) to 16 s (710 irreducible k-points) on 4 vCPUs (AMD EPYC), summing to 46 s.", "BoltzTraP2, band interpolation and search for valleys (10 atoms, 8 bands, 349 irreducible k-points): 3 s on 4 vCPUs (Intel Xeon).", "Together these used 1.7 vCPU-hours."]}}